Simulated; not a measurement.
{"formula": "PdAg6Zn10", "space_group": "P-31m", "property": "Bader charges", "method": {"name": "r²SCAN, with Bader's analysis of the density", "program": "our DFT code", "known_error": "In our tests on over 100 crystals, our DFT code's and VASP's mean charges of an element differed by 0.01 e in the median, and by about 0.3 e at most, in perchlorates, where our DFT code's match a calculation with all the electrons."}, "notes": ["Sites are numbered by element in the order of the structure's list, and are given only where an element's atoms differ by 0.05 e or more.", "A Bader charge is not an oxidation state: in a salt it's usually smaller, and in an alloy it also counts how the atoms share the space.", "Our own script averages the atoms' charges, and gives any maximum of the density on a bond between two like atoms of a non-metal or metalloid to those atoms.", "Electrons between the atoms, as in an electride, count as an atom's unless the density has a maximum there."], "structure": {"cell": {"a": 7.624, "c": 5.269}, "sites": [["Pd", "1a", 0, 0, 0], ["Ag", "6k", 0.3774, 0, 0.2077], ["Zn", "2c", "1/3", "2/3", 0], ["Zn", "2d", "1/3", "2/3", 0.5], ["Zn", "6k", 0.2649, 0, 0.6871]], "relaxed_in": "r²SCAN", "starting_structure": "a calculated one from the Alexandria database"}, "values": {"mean_charges_e": {"Pd": -0.55, "Ag": -0.36, "Zn": 0.27}, "charges_of_unlike_sites_e": {"Zn1": 0.22, "Zn2": 0.21, "Zn3": 0.31}, "mean_basin_volumes_Å3": {"Pd": 18.9, "Ag": 18.1, "Zn": 13.8}}, "ground_state": {"method": "r²SCAN", "program": "our DFT code", "energy_above_hull_meV_per_atom": 95, "magnetic_order": "none"}, "run_times": {"this_property": ["Our DFT code, r²SCAN single point with Bader charges (17 atoms, 490 k-points): 35 s on 16 vCPUs (Intel Xeon)."]}}